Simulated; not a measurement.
{"formula": "Ag6TiCl12", "space_group": "R-3", "property": "relaxed structure and formation energy", "method": {"name": "r²SCAN+rVV10", "program": "dft", "known_error": "On layered crystals in our tests, it missed measured formation enthalpies by 0.08 eV per atom and volumes by 1.9% on average. Its competing phases and elements may have used any of our builds. Put on one zero, their energies agreed within 0.13 meV per atom in nine of ten, but about one magnetic run in fifty ended in another state."}, "notes": ["The hull is built from a list of measured and predicted phases of these elements, in the same method. Most of those were relaxed by a learned potential and then loosely by DFT, which in a few left the potential's cell as it was.", "In our tests the cohesive energies of 22 transition metals missed by 0.4 eV per atom on average, and a compound carries its elements' errors in proportion.", "The states at the Fermi level are averaged over about 0.1 eV.", "A label such as Cl1 counts that element's sites, in the structure's order.", "The formation energy is relative to fcc Ag, ω-Ti (lower in r²SCAN+rVV10 than its usual form) and Cl₂ molecules.", "Our list of phases has no other structure of this formula, so none was compared."], "caution": "Some of these results are doubtful; see the notes after them.", "values": {"formation_energy_eV_per_atom": -0.958, "energy_above_hull_meV_per_atom": 28, "cohesive_energy_eV_per_atom": 3.05, "band_gap_eV": 0.0, "states_at_fermi_level_per_eV_per_atom": 0.48, "unenhanced_sommerfeld_coefficient_mJ_per_K2_per_mol_of_atoms": 1.14, "density_g_per_cm3": 4.29, "volume_Å3_per_atom": 22.85, "magnetic_order": "none", "dimensions_of_bonding": 2, "is_polar": false, "nearest_neighbours_Å": {"Ti–Cl": 2.35, "Ag–Cl": 2.5}, "neighbours": {"Ag": "6 Cl (4 at 2.50 to 2.61 and 2 at 3.06 to 3.07 Å) [1 more Cl at 3.65 Å]", "Ti": "6 Cl at 2.35 Å [TiCl₆ octahedron]", "Cl1": "4 Ag (3 at 2.50 to 2.61 and 1 at 3.07 Å)", "Cl2": "1 Ti at 2.35 Å and 2 Ag at 2.61 and 3.06 Å"}, "shortest_distances_of_other_pairs_Å": {"Ag–Ag": 3.64}, "lowest_mixture_of_other_formulas": [{"formula": "Ag3Cl4", "space_group": "P-1", "share_of_atoms": 0.737, "formation_energy_eV_per_atom": -0.66, "structure_is_by_analogy": true}, {"formula": "TiCl4", "space_group": "C2/c", "share_of_atoms": 0.263, "formation_energy_eV_per_atom": -1.897, "structure_is_by_analogy": true}], "energy_above_that_mixture_meV_per_atom": 28}, "structure": {"cell": {"a": 11.309, "c": 11.76}, "sites": [["Ag", "18f", 0.0151, 0.2563, 0.6344], ["Ti", "3a", 0, 0, 0], ["Cl", "18f", 0.006, 0.1933, 0.3795], ["Cl", "18f", -0.0061, 0.8284, 0.1169]], "relaxed_in": "r²SCAN+rVV10", "before_relaxation": {"source": "a calculated one from the Alexandria database", "space_group": "R-3", "cell": {"a": 11.42, "c": 13.088}, "sites": [["Ag", "18f", 0.0196, 0.2568, 0.641], ["Ti", "3a", 0, 0, 0], ["Cl", "18f", 0.0103, 0.1952, 0.3734], ["Cl", "18f", 0.0122, 0.8393, 0.1066]]}}, "notes_on_the_results": {"notes": ["DFT reaches this structure both by itself and after a learned potential has taken the relaxation's first steps. No distortion of lower symmetry was looked for, except any that an order of spins or orbitals brings, so the crystal may be unstable against one.", "Through its 6 Cl, Ag shares edges with 5 Ag, and corners with 4 Ag (Ag–Cl–Ag 118 to 145°) and 2 Ti. Through its 6 Cl, Ti shares corners with 12 Ag.", "The strongest bonds, judged by their lengths, form layers, and the shortest contact between those is Ag–Cl at 3.06 Å.", "The TiCl₄ in the mixture lies 12 meV per atom below a measured form, which is in space group P2_1/c (COD 2201249).", "No lower state came from starting with parallel or opposed spins.", "Any gap is under 0.05 eV. Its Fermi level lies about 0.2 eV below a gap of about 1.1 eV, with 2 holes between them for every 19 atoms.", "By the formula's charges, there are holes on its Ag or its anions, which r²SCAN+rVV10 may spread too far. So the real crystal may have moments or a gap, as most other salts with such holes do in our calculations."]}, "run_times": {"relaxation_and_ground_state": ["The learned potential PET-MAD, first guess at the structure, which DFT may not use (19 atoms): 10 s on 4 vCPUs (AMD EPYC).", "r²SCAN+rVV10 single point, 17 runs: from 9 s (19 atoms, 54 k-points, spin-polarised, light settings) to 42 s (38 atoms, 32 k-points, spin-polarised, light settings) on 16 vCPUs, summing to 5.2 min.", "r²SCAN+rVV10 single point (19 atoms, 54 k-points, light settings): 16 s on 4 vCPUs (Intel Xeon).", "r²SCAN+rVV10 relaxation, 4 runs (19 atoms): from 14 s (32 k-points, 8 steps) to 28 s (250 k-points, 2 steps) on 16 vCPUs (Intel Xeon), summing to 80 s.", "r²SCAN+rVV10 single point with band energies (19 atoms, 5×5×5 k-mesh, bands at 110 k-points): 18 s on 16 vCPUs (Intel Xeon).", "Together these used 1.9 vCPU-hours."]}}